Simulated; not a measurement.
{"formula": "Y6As2Te3Se", "space_group": "C2/m", "property": "plasma frequency and Fermi velocity", "method": {"name": "r²SCAN+rVV10", "program": "The DFT code and BoltzTraP2 26.3.1", "known_error": "In our tests on 28 metals, its plasma frequencies missed the measured ones by 13% in the median and were mostly too high, most of all in the magnets Fe and FeSn, at 1.7 and 2.6 times the measured."}, "notes": ["BoltzTraP2 interpolated the bands from 13300 irreducible k-points. The sums over the Fermi surface are at 300 K, without spin–orbit coupling. The plasma frequency is Drude's, unscreened. All electrons are taken to have one mean free path λ, which isn't calculated. Correlations that make electrons heavier are left out."], "structure": {"cell": {"a": 18.515, "b": 4.178, "c": 8.517, "beta": 104.82}, "sites": [["Y", "4i", 0.1621, 0, 0.6053], ["Y", "4i", 0.1745, 0, 0.0648], ["Y", "4i", 0.4907, 0, 0.2641], ["As", "4i", 0.3332, 0, 0.167], ["Te", "2a", 0, 0, 0], ["Te", "4i", 0.335, 0, 0.6665], ["Se", "2c", 0, 0, 0.5]], "relaxed_in": "r²SCAN+rVV10", "starting_structure": "a calculated one from the Alexandria database"}, "values": {"plasma_frequency_eV": 3.37, "rms_fermi_velocity_1e5_m_per_s": 5.65, "resistivity_times_mean_free_path_1e-16_ohm_m2": 25.6, "lowest_plasma_frequency_eV": 2.64, "highest_plasma_frequency_eV": 3.76, "resistivity_times_mean_free_path_along_best_axis_1e-16_ohm_m2": 21.1, "resistivity_times_mean_free_path_along_worst_axis_1e-16_ohm_m2": 39.2}, "ground_state": {"method": "r²SCAN+rVV10", "program": "dft", "energy_above_hull_meV_per_atom": 17, "magnetic_order": "none"}, "notes_on_the_results": {"notes": ["The plasma frequency is 3.76 eV along b, 3.61 at 31° from the normal to the ab plane and 2.64 at 9° from [10−1], with a root mean square of 3.37. On their own k-mesh, these sums have 0.36 states per eV and atom at the Fermi level.", "The resistivity times λ is 21.1 × 10⁻¹⁶ Ω m² along b, 22.6 at 30° from [101] and 39.2 at 11° from [10−1], with a harmonic mean of 25.6."]}, "run_times": {"this_property": ["r²SCAN+rVV10 single point with band energies, 20 runs (12 atoms, 160 k-points): from 17 s (bands at 80 k-points) to 1.8 min (bands at 1,662 k-points) on 16 vCPUs (AMD EPYC), summing to 19 min.", "BoltzTraP2, band interpolation and Boltzmann transport, 4 runs (12 atoms): from 6 s (5 bands, 80 irreducible k-points) to 11 s (6 bands, 1,453 irreducible k-points) on 4 vCPUs (AMD EPYC), summing to 30 s.", "BoltzTraP2, band interpolation and Boltzmann transport, 2 runs (12 atoms, 6 bands): 99 s (4,521 irreducible k-points) and 12 min (13,300 irreducible k-points) on 32 vCPUs.", "Together these used 13 vCPU-hours."]}}